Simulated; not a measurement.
{"material": "amorphous SiO₂/largely crystalline HfO₂ with an oxide layer of 75% Ga and 25% Sn", "family": "dipole layers between amorphous silica and largely crystalline hafnia", "design": {"dopant": "Ga", "codopant": "Sn", "share": 25}, "added_cations_1e14_per_cm2": {"Ga": 5.44, "Sn": 1.81}, "method": "Learned potentials made this structure. NEP89 quenched the two films, and PET-MAD relaxed them, and then, with every mass set to 25 u, melted the middle of the stack at 5000 K, held it at 3200 K for 4.5 ps, cooled it to 1400 K in 9 ps and then to 100 K, and relaxed it. r²SCAN at 500 eV (PAW, Γ point, dipole correction) then relaxed it for up to 12 steps, towards 0.12 eV/Å. Atoms tagged 0 stayed where the potentials put them, and those tagged 2 moved as one body. The undoped stacks' and crystalline oxides' values were calculated beforehand in the DFT code, with the same PAW files. A threshold shift is the vacuum step of a blank, which is the same stack with a layer of HfO₂, less this stack's.", "check_against_measurements": "This method missed its check: for six elements, differences between mean shifts were 0.32 V off, where 0.25 was allowed and predicting no change gives 0.44. That supports a large change's direction, and not its size. The other quantities are unchecked. No measured shift was compared for Ga. No measured shift was compared for Sn.", "limits": "There is no silicon channel, gate metal or fixed charge, and the layer was put at the interface by hand. The potentials have no explicit long-range electrostatics. PET-MAD's energies favour large dipoles more than r²SCAN's do, so it probably exaggerates differences between layers. The slab's free faces can set its gap. The melt's height is fixed by an assumed volume for each oxide, which the added thickness mostly repeats.", "note": "This is one small glass. Its step scatters from glass to glass by 0.6 to 1.2 V, depending on the layer, so only the mean of many is a prediction. A state's shares are as the DFT code divides it among the atoms, and another division would give other shares.", "zero_of_the_shifts": "The blank only adds HfO₂ to HfO₂, which should shift nothing, yet its vacuum step lies 0.26 ± 0.05 V from that of the stack with no layer, for an unknown cause. So the zero of these shifts is unsure by about that much, and those from the blank were mostly more negative than the measured ones.", "threshold_shift_of_all_cells_V": {"mean": 0.078, "standard_error": 0.067, "cells": 119, "mean_from_the_stack_with_no_layer": 0.344}, "r2SCAN": {"vacuum_step_hafnia_less_silica_eV": -1.821, "slab_gap_eV": 3.748, "highest_filled_state_shares": {"Si": 0.01, "O": 0.95, "Hf": 0.02, "Ga": 0.01, "Sn": 0.0}, "lowest_empty_state_shares": {"Si": 0.04, "O": 0.58, "Hf": 0.06, "Ga": 0.15, "Sn": 0.18}, "threshold_shift_V": -0.011, "largest_force_left_eV_per_angstrom": 0.112, "dopants": {"Ga": {"effective_coordination_number": 4.28, "oxygen_bond_angstrom": 1.884, "share_of_its_oxygens_on_Si": 0.35, "share_of_its_oxygens_on_Hf": 0.7}, "Sn": {"effective_coordination_number": 5.17, "oxygen_bond_angstrom": 2.035, "share_of_its_oxygens_on_Si": 0.45, "share_of_its_oxygens_on_Hf": 0.45}}, "Si_O_Si_bridges": 41, "oxygens_on_one_Si": 15, "O_O_bonds": 0}, "structure_from_the_learned_potentials": {"cell_angstrom": [10.5, 10.5, 29.0], "elements": "Si O O O O Si O Si O O O O O O O O Si O O O O Si Si O Si Si Si Si O O O O O O O O O Si O O O Si Si O O O Si O Si Si Si Si O O Si O O O O O O O Si Si O O Si Si O Si O O Hf O O O Hf O O Hf O Hf Hf Hf O O O Hf Hf Hf O O O O O O O O O O O Hf O Hf Hf O O O Hf Hf O Hf O Hf O O O O O Hf Hf O O O O O Hf O O O O Hf Hf O Hf O O O O O O O Hf Hf O O Ga Ga Sn Ga O O O O O Ga O O Ga O Sn O O Ga O", "tags": "111110011001101000000000011101110111111111001001100110110110101100000001212111111121211212121212122122221121111111212222212221112212211122221222111111111111111111111", "positions_angstrom": [[2.699, 0.276, 11.391], [5.797, 1.989, 12.219], [9.904, 2.795, 11.789], [2.648, 9.812, 12.716], [4.119, 0.094, 10.599], [8.188, 0.898, 6.987], [1.486, 5.811, 5.338], [2.207, 10.091, 14.325], [2.59, 6.5, 12.37], [5.612, 6.841, 7.334], [10.018, 4.666, 8.597], [7.994, 1.107, 11.113], [9.144, 4.289, 13.796], [2.063, 1.444, 7.958], [8.848, 8.968, 10.419], [3.98, 1.221, 6.009], [5.26, 0.381, 6.58], [0.76, 6.857, 7.653], [5.217, 0.581, 8.181], [10.128, 4.132, 6.091], [8.543, 2.496, 7.314], [6.962, 6.324, 8.133], [1.515, 7.2, 6.247], [6.756, 0.891, 6.175], [4.861, 9.972, 9.289], [1.241, 6.441, 11.446], [9.614, 1.352, 11.104], [7.0, 0.928, 12.401], [9.312, 0.175, 6.013], [2.308, 1.755, 12.027], [6.614, 6.929, 11.953], [1.744, 3.251, 14.514], [3.102, 7.544, 6.461], [0.515, 7.906, 11.472], [3.845, 3.506, 13.068], [8.938, 8.468, 13.017], [6.268, 9.406, 9.875], [9.545, 4.325, 12.24], [1.709, 10.456, 10.138], [10.233, 1.457, 9.584], [6.562, 5.658, 9.542], [5.404, 3.464, 12.731], [1.259, 4.335, 6.051], [4.125, 8.691, 8.596], [1.528, 5.894, 9.928], [7.865, 5.227, 7.268], [2.407, 1.551, 6.328], [9.779, 9.451, 15.88], [8.815, 8.21, 16.161], [0.943, 5.465, 8.474], [9.067, 4.085, 7.346], [7.744, 9.152, 9.277], [6.266, 3.832, 14.072], [0.387, 9.993, 7.877], [9.788, 8.955, 11.728], [10.226, 0.04, 11.885], [1.448, 0.438, 5.632], [8.296, 4.903, 11.373], [5.665, 4.547, 11.595], [7.754, 7.709, 8.566], [0.296, 5.314, 12.108], [8.077, 10.421, 8.332], [6.831, 5.553, 11.131], [2.714, 2.435, 13.468], [0.643, 8.482, 5.694], [5.111, 9.277, 6.256], [0.287, 9.986, 6.254], [4.492, 8.036, 7.139], [2.027, 2.975, 5.594], [0.948, 0.635, 8.878], [1.867, 4.512, 7.554], [3.38, 1.143, 14.284], [8.447, 9.71, 22.124], [8.521, 8.19, 17.795], [4.566, 9.703, 23.61], [5.862, 8.601, 17.683], [10.284, 0.976, 19.525], [8.772, 2.655, 19.939], [9.292, 2.17, 16.181], [3.269, 6.874, 14.166], [2.88, 9.961, 15.91], [4.787, 8.0, 19.503], [0.612, 0.948, 23.221], [2.184, 9.682, 18.18], [7.332, 0.961, 21.84], [8.611, 6.29, 19.885], [0.726, 9.607, 19.664], [5.864, 0.956, 23.234], [7.32, 9.823, 18.568], [3.204, 6.194, 22.129], [3.387, 9.744, 19.958], [1.757, 9.696, 23.648], [5.894, 6.341, 19.438], [4.566, 6.197, 23.611], [3.386, 6.252, 20.012], [1.759, 6.193, 23.648], [0.803, 2.647, 19.619], [7.012, 6.209, 23.662], [1.762, 2.694, 23.647], [8.787, 0.718, 18.155], [4.616, 4.453, 21.646], [0.615, 7.946, 23.225], [4.613, 0.951, 21.649], [0.614, 4.446, 23.224], [2.157, 6.314, 18.296], [4.071, 2.935, 16.288], [4.57, 2.705, 23.603], [8.826, 4.441, 18.009], [7.853, 2.577, 18.017], [9.942, 7.904, 19.468], [0.872, 7.965, 17.687], [4.709, 0.907, 19.577], [0.676, 6.217, 19.673], [10.27, 4.316, 19.44], [9.859, 0.96, 21.637], [3.862, 2.72, 19.964], [9.864, 7.955, 21.641], [4.617, 7.946, 21.652], [9.817, 9.71, 23.595], [5.863, 4.456, 23.236], [8.45, 6.209, 22.129], [5.936, 9.66, 19.987], [7.335, 7.958, 21.844], [7.012, 2.707, 23.656], [7.009, 9.707, 23.653], [3.636, 0.674, 17.928], [4.654, 4.552, 19.504], [8.659, 9.511, 20.043], [2.086, 0.946, 21.833], [9.818, 6.204, 23.602], [6.332, 1.161, 18.408], [8.448, 2.71, 22.125], [3.202, 9.697, 22.131], [7.385, 8.342, 15.359], [8.136, 2.942, 14.754], [1.8, 8.383, 14.463], [9.861, 4.458, 21.64], [2.09, 7.944, 21.839], [7.334, 4.463, 21.845], [2.086, 4.445, 21.834], [9.597, 6.896, 15.695], [9.82, 2.706, 23.597], [5.865, 7.953, 23.238], [3.202, 2.698, 22.126], [0.883, 0.663, 17.614], [3.683, 4.999, 17.792], [5.511, 4.313, 15.825], [7.365, 5.569, 18.546], [6.981, 8.28, 13.3], [5.879, 7.515, 16.205], [3.377, 7.963, 18.03], [6.333, 9.986, 12.67], [4.074, 5.257, 15.077], [7.865, 1.336, 13.716], [6.399, 5.825, 16.715], [3.645, 1.165, 16.158], [2.033, 6.288, 15.825], [1.137, 4.594, 17.658], [0.736, 7.649, 15.782], [6.863, 3.129, 16.341], [2.484, 4.248, 16.122], [0.894, 0.516, 14.516], [5.11, 7.738, 14.475], [10.395, 0.694, 16.04], [6.413, 3.881, 18.893]]}, "structure_after_r2SCAN": {"cell_angstrom": [10.5, 10.5, 29.0], "elements": "Si O O O O Si O Si O O O O O O O O Si O O O O Si Si O Si Si Si Si O O O O O O O O O Si O O O Si Si O O O Si O Si Si Si Si O O Si O O O O O O O Si Si O O Si Si O Si O O Hf O O O Hf O O Hf O Hf Hf Hf O O O Hf Hf Hf O O O O O O O O O O O Hf O Hf Hf O O O Hf Hf O Hf O Hf O O O O O Hf Hf O O O O O Hf O O O O Hf Hf O Hf O O O O O O O Hf Hf O O Ga Ga Sn Ga O O O O O Ga O O Ga O Sn O O Ga O", "tags": "111110011001101000000000011101110111111111001001100110110110101100000001212111111121211212121212122122221121111111212222212221112212211122221222111111111111111111111", "positions_angstrom": [[2.678, 0.18, 11.326], [5.791, 1.834, 12.127], [9.883, 2.708, 11.848], [2.676, 9.673, 12.612], [4.113, 0.099, 10.573], [8.188, 0.898, 6.987], [1.486, 5.811, 5.338], [2.248, 9.925, 14.212], [2.626, 6.392, 12.304], [5.612, 6.841, 7.334], [10.018, 4.666, 8.597], [8.015, 1.009, 11.076], [9.095, 4.28, 13.74], [2.063, 1.444, 7.958], [8.87, 8.939, 10.386], [3.98, 1.221, 6.009], [5.26, 0.381, 6.58], [0.76, 6.857, 7.653], [5.217, 0.581, 8.181], [10.128, 4.132, 6.091], [8.543, 2.496, 7.314], [6.962, 6.324, 8.133], [1.515, 7.2, 6.247], [6.756, 0.891, 6.175], [4.861, 9.972, 9.289], [1.256, 6.37, 11.415], [9.627, 1.283, 11.115], [7.0, 0.794, 12.338], [9.312, 0.175, 6.013], [2.237, 1.638, 11.954], [6.615, 6.769, 11.946], [1.764, 3.115, 14.417], [3.102, 7.544, 6.461], [0.534, 7.833, 11.444], [3.843, 3.369, 12.933], [8.946, 8.372, 12.953], [6.272, 9.403, 9.875], [9.54, 4.27, 12.198], [1.701, 10.355, 10.079], [10.261, 1.457, 9.611], [6.549, 5.627, 9.509], [5.407, 3.315, 12.615], [1.259, 4.335, 6.051], [4.125, 8.691, 8.596], [1.568, 5.859, 9.906], [7.865, 5.227, 7.268], [2.407, 1.551, 6.328], [9.842, 9.27, 15.761], [8.881, 8.024, 16.021], [0.943, 5.465, 8.474], [9.067, 4.085, 7.346], [7.747, 9.151, 9.268], [6.291, 3.672, 13.942], [0.387, 9.993, 7.877], [9.812, 8.886, 11.685], [10.252, -0.034, 11.871], [1.448, 0.438, 5.632], [8.316, 4.797, 11.273], [5.686, 4.389, 11.479], [7.754, 7.709, 8.566], [0.311, 5.232, 12.056], [8.077, 10.421, 8.332], [6.84, 5.43, 11.074], [2.719, 2.302, 13.365], [0.643, 8.482, 5.694], [5.111, 9.277, 6.256], [0.287, 9.986, 6.254], [4.492, 8.036, 7.139], [2.027, 2.975, 5.594], [0.948, 0.635, 8.878], [1.867, 4.512, 7.554], [3.418, 1.012, 14.145], [8.579, 9.521, 21.942], [8.602, 7.982, 17.656], [4.698, 9.514, 23.428], [5.951, 8.452, 17.539], [10.4, 0.788, 19.346], [8.89, 2.464, 19.753], [9.364, 2.032, 16.042], [3.339, 6.747, 14.072], [3.004, 9.777, 15.743], [4.906, 7.823, 19.329], [0.744, 0.759, 23.039], [2.302, 9.501, 18.003], [7.464, 0.772, 21.658], [8.737, 6.094, 19.717], [0.856, 9.423, 19.498], [5.996, 0.767, 23.052], [7.432, 9.65, 18.414], [3.336, 6.005, 21.948], [3.512, 9.56, 19.77], [1.889, 9.507, 23.466], [6.011, 6.166, 19.263], [4.698, 6.008, 23.429], [3.512, 6.07, 19.834], [1.891, 6.004, 23.466], [0.908, 2.466, 19.451], [7.144, 6.02, 23.48], [1.894, 2.506, 23.465], [8.909, 0.525, 17.962], [4.748, 4.264, 21.464], [0.747, 7.758, 23.043], [4.745, 0.762, 21.467], [0.746, 4.257, 23.042], [2.268, 6.139, 18.14], [4.151, 2.77, 16.123], [4.702, 2.516, 23.421], [8.934, 4.266, 17.834], [7.963, 2.391, 17.845], [10.064, 7.728, 19.298], [0.963, 7.787, 17.54], [4.825, 0.724, 19.394], [0.793, 6.044, 19.513], [10.384, 4.143, 19.262], [9.991, 0.771, 21.455], [3.988, 2.534, 19.786], [9.996, 7.766, 21.459], [4.749, 7.757, 21.47], [9.949, 9.521, 23.413], [5.995, 4.267, 23.054], [8.582, 6.02, 21.947], [6.062, 9.484, 19.835], [7.467, 7.769, 21.662], [7.144, 2.518, 23.474], [7.141, 9.518, 23.471], [3.747, 0.501, 17.752], [4.773, 4.365, 19.328], [8.792, 9.347, 19.866], [2.218, 0.757, 21.651], [9.95, 6.015, 23.42], [6.45, 0.983, 18.247], [8.58, 2.521, 21.943], [3.334, 9.508, 21.949], [7.441, 8.177, 15.256], [8.187, 2.82, 14.635], [1.829, 8.226, 14.345], [9.993, 4.269, 21.458], [2.222, 7.756, 21.658], [7.466, 4.274, 21.663], [2.218, 4.256, 21.652], [9.655, 6.709, 15.552], [9.952, 2.517, 23.415], [5.997, 7.764, 23.056], [3.334, 2.509, 21.944], [0.998, 0.487, 17.454], [3.794, 4.821, 17.622], [5.569, 4.145, 15.691], [7.48, 5.389, 18.378], [7.003, 8.159, 13.224], [5.941, 7.336, 16.091], [3.49, 7.774, 17.844], [6.329, 9.856, 12.618], [4.142, 5.106, 14.926], [7.859, 1.19, 13.658], [6.486, 5.65, 16.558], [3.75, 0.994, 15.99], [2.108, 6.126, 15.704], [1.249, 4.409, 17.524], [0.788, 7.461, 15.65], [6.929, 2.97, 16.209], [2.574, 4.089, 15.982], [0.951, 0.356, 14.426], [5.159, 7.62, 14.382], [10.431, 0.528, 15.929], [6.534, 3.704, 18.746]]}, "run_times": ["melt and quench of 2 cells with the learned potential PET-MAD, 64 runs (165 atoms): 4,170 to 7,216 s each on 4 vCPUs (AMD EPYC).", "r²SCAN relaxation, 128 runs (165 atoms): 129 to 1,462 s each on 16 vCPUs (AMD EPYC, Intel Xeon).", "HSE06 single point, 4 runs (165 atoms): 573 to 1,313 s each on 16 vCPUs (AMD EPYC, Intel Xeon)."]}